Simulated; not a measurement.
{"formula": "Ca3InP3", "space_group": "Pnma", "property": "point defect", "of": {"defect": "interstitial P"}, "method": {"name": "r²SCAN supercell at one k-point, searched from several starting structures in PBEsol, corrected for its size, and set against HSE06's band edges", "program": "VASP 6.6.1, with our DFT code for the band edges and the permittivity, and pydefect 0.10.1 for the correction"}, "notes": ["Charges from +3 to −3 were calculated, in a supercell of 84 atoms whose images lie 12.1 Å apart. There, at one mean-value k-point, away from Γ, VASP relaxed 23 defect structures with PBEsol, and then, with r²SCAN, the best at each charge that the defect held. A relaxation stops, often at its first step in the second functional, once it is predicted to gain under 4 meV more in the first or 8 meV in the second, and that gain is counted. One that runs out of steps may have up to 50 meV left. The size correction (after Kumagai and Oba) uses a static permittivity of 16 to 22 by axis.", "The remaining notes are on the crystal's structure and ground state.", "The gap in r²SCAN is typically 20 to 30% too narrow, by our tests."], "caution": "Some of these results are doubtful; see the notes after them.", "structure": {"cell": {"a": 12.064, "b": 4.145, "c": 13.512}, "sites": [["Ca", "4c", 0.0665, 0.25, 0.1016], ["Ca", "4c", 0.2698, 0.25, 0.2896], ["Ca", "4c", 0.3471, 0.25, 0.0053], ["In", "4c", 0.0508, 0.25, 0.7], ["P", "4c", 0.0511, 0.25, 0.367], ["P", "4c", 0.1028, 0.25, 0.8865], ["P", "4c", 0.2526, 0.25, 0.6287]], "relaxed_in": "r²SCAN", "starting_structure": "a calculated one from the Materials Project"}, "values": {"host_band_gap_eV": 1.68, "stable_charges": [3, 2, 1, 0, -1], "further_charges_may_be_stable": true, "transition_levels": [{"charges": "+3/+2", "above_valence_band_eV": 0.24, "below_conduction_band_eV": 1.43}, {"charges": "+2/+1", "above_valence_band_eV": 0.26, "below_conduction_band_eV": 1.42}, {"charges": "+1/0", "above_valence_band_eV": 0.64, "below_conduction_band_eV": 1.03}, {"charges": "0/-1", "above_valence_band_eV": 1.35, "below_conduction_band_eV": 0.32}], "formation_energy_with_fermi_level_at_valence_band_top_eV": {"+3": 0.53, "+2": 0.77, "+1": 1.03, "0": 1.67, "-1": 3.02, "-2": 5.08, "-3": 7.11}, "formation_energy_with_fermi_level_in_mid_gap_eV": 1.67, "growth_for_these_energies": {"favours_the_defect": "most", "chemical_potentials_from_elements_at_0_K_eV": {"P": -0.55}, "in_equilibrium_with": ["solid Ca₃In₂P₄ (structure by analogy)", "solid CaP from the Materials Project"]}, "opposite_growth": {"chemical_potentials_from_elements_at_0_K_eV": {"P": -1.17}, "in_equilibrium_with": ["solid Ca₁₁InP₉ (structure by analogy)", "solid CaIn₂ from the Materials Project"], "adds_to_formation_energy_eV": 0.62}, "unpaired_electrons": {"+3": 0, "+2": 1, "+1": 0, "0": 1, "-1": 0}, "capture_of_a_carrier": {"charge_before": 1, "captures": "electron", "zero_phonon_line_eV": 1.03, "relaxation_energy_eV": 0.64, "mean_phonon_energy_meV": 21, "huang_rhys_factor": 30.0, "classical_barrier_to_nonradiative_capture_eV": 0.06, "emission_peak_if_radiative_eV": null, "emission_width_at_300_K_eV": null}}, "ground_state": {"method": "r²SCAN", "program": "our DFT code", "energy_above_hull_meV_per_atom": 0, "magnetic_order": "none"}, "notes_on_the_results": {"notes": ["Aligned by the mean electrostatic potential, HSE06's valence-band top lies 0.25 eV below r²SCAN's, and its conduction-band bottom 0.11 eV above r²SCAN's, whose gap is 1.31 eV with the supercell's settings. Unless it is said below, a deep level stays put while those edges move, so its depth changes by that edge's shift.", "At a charge of −1, it has 1 P at 2.12 Å and 2 In at 2.48 Å, and one P atom has moved 1.1 Å away from it. At a charge of 0, with one unpaired electron and 34% of the atoms' spin on one P, it has 1 P at 2.18 Å. At a charge of +1, it has 3 P at 2.35 to 2.50 Å and 1 Ca at 2.79 Å. At a charge of +2, with one unpaired electron and 67% of the atoms' spin on four P, it has 3 P at 2.29 to 2.38 Å and 1 Ca at 2.76 Å. At a charge of +3, it has 3 P at 2.21 to 2.26 Å.", "At a charge of −3 it or the atoms near it can rearrange, but the best such structure that was found misses being stable by 0.74 eV where it comes nearest: it has 1 P at 2.14 Å and 2 In at 2.50 to 2.56 Å, and one P atom has moved 1.1 Å away from it.", "From its element at 0 K, whatever else that would form, it costs 0.55 eV less.", "At a charge of +1 the defect can capture an electron from the conduction-band bottom, which frees 1.03 eV. The atoms then move, by 3.7 amu^½ Å in mass-weighted distance, and give 0.64 eV to phonons, so the emission peaks at 0.39 eV. Of that relaxation, 0.09 eV is the correction for the cell's size, mostly for the ions' polarisation beyond it. The motion and its forces are only those within the cell. By the forces that set off that motion, the phonons' mean energy is 21 meV, and so the Huang–Rhys factor is 30. That makes the band 0.28 eV wide at half its height in the cold, and 0.44 eV at 300 K. The two states' parabolas cross 0.06 eV up, which is the classical barrier to capture without light. Any error in HSE06's gap passes into these energies. Stiff modes rule the phonons' mean energy, so the Huang–Rhys factor is a lower bound. By these energies so much of what the capture frees goes to phonons that it would hardly give light, so its peak and width are only for information. In our tests in GaN, this method's emission peaks were 0.15 to 0.9 eV too low.", "That near the valence-band top, and at so high a charge, (+3/+2) and (+2/+1) may not lie in the gap at all, given the error of the correction for the cell's size. The search stops at a charge of +3, though the defect has more electrons to lose. So a level may be missing, and the formation energy too high where the Fermi level is low.", "The level (+3/+2) lies inside r²SCAN's own valence band, and would leave the gap if it moved with that edge to HSE06's. The charge +2 is stable by only 0.01 eV, which is within this method's error, so it may not be stable at all. Each charge's spin was chosen at a k-point that splits degenerate levels, and in PBEsol unless another came close there, so a higher one may be the true one. Only its likeliest places were calculated, so a lower one may have been missed. Only the nearest neighbours are listed, so longer bonds may be left out."], "on_the_method": {"known_error": "This sort of defect wasn't checked systematically, but donors' levels deeper than 0.1 eV were 0.4 eV from measured ones on average, and anion vacancies' 0.6 eV; formation energies were 0.5 eV off for Schottky and Frenkel pairs, nearly all in halides, and a like calculation of neutral oxygen vacancies was 0.8 eV off."}}, "run_times": {"this_property": ["Our DFT code, r²SCAN single point (28 atoms, 20 k-points): 23 s on 4 vCPUs (Intel Xeon 6975P-C).", "Our DFT code, HSE06 single point with band energies (28 atoms, 12 k-points, bands at 1 k-point): 2.0 min on 32 vCPUs (Intel Xeon).", "Our DFT code, r²SCAN single point with band energies (28 atoms, 32 k-points, bands at 4 k-points): 13 s on 16 vCPUs (Intel Xeon).", "Our DFT code, r²SCAN DFPT Γ-point phonons, permittivity and Born charges with their ground state (28 atoms, 40 k-points, 176-point k-mesh for the density and further k-points of its own for the field's response): 7.5 min on 16 vCPUs (AMD EPYC).", "pydefect, finite-size charge corrections, 32 runs: 2 to 6 s each on 4 vCPUs (AMD EPYC), summing to 82 s.", "Its runs, timed or not, include those on the perfect crystal, and any on an element, but not those behind its hull of competing phases."]}}